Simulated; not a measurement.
{"formula": "C15H14O5", "space_group": "P2_1", "property": "electric field gradients and quadrupole couplings", "method": {"name": "r²SCAN+rVV10", "program": "dft", "known_error": "In our tests on 74 crystals, 83 quadrupole couplings of various elements lay typically 10% from the measured ones, and within 25% four times in five, though small ones can be far off."}, "notes": ["The gradients are for atoms at rest. Vzz is the tensor's principal value of largest size. A coupling is the size of eQVzz/h, for the isotope's tabulated quadrupole moment Q (Stone, IAEA, INDC(NDS)-0833, 2021). A site's number counts its element's sites in the structure's order.", "Our tests had no ²H. Where water or a CH₃, NH₃ or NH₄ group turns, a measured coupling is an average, and can be far smaller.", "The remaining notes are on the crystal's structure and ground state.", "In a crystal of molecules, the gap in r²SCAN+rVV10 was typically 35 to 45% narrower than by G₀W₀ in our tests."], "caution": "Some of these results are doubtful; see the notes after them.", "structure": {"cell": {"a": 9.709, "b": 6.066, "c": 11.378, "beta": 101}, "sites": [["C", "2a", 0.0526, 0, 0.1993], ["C", "2a", 0.0755, 0.214, 0.1794], ["C", "2a", 0.0848, 0.4403, 0.8703], ["C", "2a", 0.1322, 0.6484, 0.9377], ["C", "2a", 0.1482, 0.6252, 0.6188], ["C", "2a", 0.1469, 0.7527, 0.5171], ["C", "2a", 0.1938, 0.354, 0.2323], ["C", "2a", 0.2034, 0.7091, 0.732], ["C", "2a", 0.2004, 0.9663, 0.5279], ["C", "2a", 0.2118, 0.574, 0.8422], ["C", "2a", 0.2549, 0.9243, 0.7424], ["C", "2a", 0.2543, 0.0518, 0.6408], ["C", "2a", 0.3458, 0.4631, 0.8938], ["C", "2a", 0.4225, 0.3565, 0.345], ["C", "2a", 0.4269, 0.8739, 0.1329], ["H", "2a", 0.1075, 0.2767, 0.9068], ["H", "2a", 0.1052, 0.4598, 0.6104], ["H", "2a", 0.1244, 0.8889, 0.2536], ["H", "2a", 0.1036, 0.6849, 0.4296], ["H", "2a", 0.1818, 0.6577, 0.031], ["H", "2a", 0.1997, 0.0659, 0.4489], ["H", "2a", 0.2975, 0.99, 0.8307], ["H", "2a", 0.2971, 0.2175, 0.6499], ["H", "2a", 0.3715, 0.8747, 0.2071], ["H", "2a", 0.3695, 0.9698, 0.0582], ["H", "2a", 0.4003, 0.4757, 0.4109], ["H", "2a", 0.443, 0.706, 0.1045], ["H", "2a", 0.4606, 0.4414, 0.2734], ["H", "2a", 0.4988, 0.2347, 0.386], ["O", "2a", 0.0292, 0.8115, 0.9015], ["O", "2a", 0.1979, 0.5526, 0.2208], ["O", "2a", 0.2978, 0.2343, 0.2959], ["O", "2a", 0.3664, 0.365, 0.989], ["O", "2a", 0.4401, 0.479, 0.8227]], "relaxed_in": "r²SCAN+rVV10", "starting_structure": "a measured one from the Crystallography Open Database"}, "values": {"sites": {"C1": {"Vzz_1e21_V_per_m2": 2.33, "asymmetry": 0.62}, "C2": {"Vzz_1e21_V_per_m2": -2.88, "asymmetry": 0.86}, "C3": {"Vzz_1e21_V_per_m2": 2.23, "asymmetry": 0.36}, "C4": {"Vzz_1e21_V_per_m2": 4.21, "asymmetry": 0.35}, "C5": {"Vzz_1e21_V_per_m2": 2.96, "asymmetry": 0.14}, "C6": {"Vzz_1e21_V_per_m2": 2.93, "asymmetry": 0.15}, "C7": {"Vzz_1e21_V_per_m2": -3.03, "asymmetry": 0.94}, "C8": {"Vzz_1e21_V_per_m2": 2.22, "asymmetry": 0.77}, "C9": {"Vzz_1e21_V_per_m2": 3.08, "asymmetry": 0.05}, "C10": {"Vzz_1e21_V_per_m2": 2.29, "asymmetry": 0.81}, "C11": {"Vzz_1e21_V_per_m2": 2.81, "asymmetry": 0.21}, "C12": {"Vzz_1e21_V_per_m2": 2.9, "asymmetry": 0.13}, "C13": {"Vzz_1e21_V_per_m2": -3.18, "asymmetry": 0.97}, "C14": {"Vzz_1e21_V_per_m2": 5.03, "asymmetry": 0.06}, "C15": {"Vzz_1e21_V_per_m2": 5.12, "asymmetry": 0.06}, "H1": {"Vzz_1e21_V_per_m2": 2.86, "asymmetry": 0.06, "isotope": "2H", "quadrupole_coupling_size_MHz": 0.198, "highest_NQR_line_MHz": 0.151}, "H2": {"Vzz_1e21_V_per_m2": 2.87, "asymmetry": 0.06, "isotope": "2H", "quadrupole_coupling_size_MHz": 0.198, "highest_NQR_line_MHz": 0.151}, "H3": {"Vzz_1e21_V_per_m2": 2.95, "asymmetry": 0.05, "isotope": "2H", "quadrupole_coupling_size_MHz": 0.204, "highest_NQR_line_MHz": 0.155}, "H4": {"Vzz_1e21_V_per_m2": 2.86, "asymmetry": 0.06, "isotope": "2H", "quadrupole_coupling_size_MHz": 0.198, "highest_NQR_line_MHz": 0.152}, "H5": {"Vzz_1e21_V_per_m2": 2.78, "asymmetry": 0.11, "isotope": "2H", "quadrupole_coupling_size_MHz": 0.192, "highest_NQR_line_MHz": 0.149}, "H6": {"Vzz_1e21_V_per_m2": 2.87, "asymmetry": 0.07, "isotope": "2H", "quadrupole_coupling_size_MHz": 0.198, "highest_NQR_line_MHz": 0.152}, "H7": {"Vzz_1e21_V_per_m2": 2.84, "asymmetry": 0.07, "isotope": "2H", "quadrupole_coupling_size_MHz": 0.196, "highest_NQR_line_MHz": 0.151}, "H8": {"Vzz_1e21_V_per_m2": 2.85, "asymmetry": 0.06, "isotope": "2H", "quadrupole_coupling_size_MHz": 0.197, "highest_NQR_line_MHz": 0.151}, "H9": {"Vzz_1e21_V_per_m2": 2.81, "asymmetry": 0.1, "isotope": "2H", "quadrupole_coupling_size_MHz": 0.194, "highest_NQR_line_MHz": 0.15}, "H10": {"Vzz_1e21_V_per_m2": 2.72, "asymmetry": 0.09, "isotope": "2H", "quadrupole_coupling_size_MHz": 0.188, "highest_NQR_line_MHz": 0.145}, "H11": {"Vzz_1e21_V_per_m2": 2.74, "asymmetry": 0.09, "isotope": "2H", "quadrupole_coupling_size_MHz": 0.189, "highest_NQR_line_MHz": 0.146}, "H12": {"Vzz_1e21_V_per_m2": 2.71, "asymmetry": 0.1, "isotope": "2H", "quadrupole_coupling_size_MHz": 0.187, "highest_NQR_line_MHz": 0.145}, "H13": {"Vzz_1e21_V_per_m2": 2.78, "asymmetry": 0.1, "isotope": "2H", "quadrupole_coupling_size_MHz": 0.192, "highest_NQR_line_MHz": 0.148}, "H14": {"Vzz_1e21_V_per_m2": 2.81, "asymmetry": 0.09, "isotope": "2H", "quadrupole_coupling_size_MHz": 0.194, "highest_NQR_line_MHz": 0.15}, "O1": {"Vzz_1e21_V_per_m2": 16.7, "asymmetry": 0.74, "Vzz_axis": "at 37° to its shortest bond (to C)", "isotope": "17O", "quadrupole_coupling_size_MHz": 10.3, "highest_NQR_line_MHz": 2.85}, "O2": {"Vzz_1e21_V_per_m2": -14.9, "asymmetry": 0.04, "Vzz_axis": "at 90° to its shortest bond (to C)", "isotope": "17O", "quadrupole_coupling_size_MHz": 9.22, "highest_NQR_line_MHz": 2.77}, "O3": {"Vzz_1e21_V_per_m2": 15.7, "asymmetry": 0.43, "Vzz_axis": "at 34° to its shortest bond (to C)", "isotope": "17O", "quadrupole_coupling_size_MHz": 9.75, "highest_NQR_line_MHz": 2.83}, "O4": {"Vzz_1e21_V_per_m2": -14.0, "asymmetry": 0.14, "Vzz_axis": "at 89° to its shortest bond (to C)", "isotope": "17O", "quadrupole_coupling_size_MHz": 8.66, "highest_NQR_line_MHz": 2.59}, "O5": {"Vzz_1e21_V_per_m2": 15.5, "asymmetry": 0.37, "Vzz_axis": "at 34° to its shortest bond (to C)", "isotope": "17O", "quadrupole_coupling_size_MHz": 9.59, "highest_NQR_line_MHz": 2.8}}}, "ground_state": {"method": "r²SCAN+rVV10", "program": "dft", "energy_above_hull_meV_per_atom": 266, "magnetic_order": "none"}, "notes_on_the_results": {"notes": ["By Löwdin's projections, O1's p orbital along the axis of Vzz holds 1.25 electrons, and the two across it 1.71 each on average; O3's p orbital along the axis of Vzz holds 1.27 electrons, and the two across it 1.71 each on average; O5's p orbital along the axis of Vzz holds 1.27 electrons, and the two across it 1.71 each on average. These counts move charge from anions to cations, so they compare only between sites with like neighbours, and to about 0.03 electron. In our tests such counts followed large changes of a gradient, but not always those of about 10%.", "Where the asymmetry is near 1, Vzz's sign and axis say little."]}, "run_times": {"this_property": ["r²SCAN+rVV10 single point with electric field gradients (68 atoms, 60 k-points): 37 s on 16 vCPUs (Intel Xeon).", "r²SCAN+rVV10 single point (68 atoms, 60 k-points): 38 s on 16 vCPUs (AMD EPYC).", "Together these used 20 vCPU-minutes."]}}